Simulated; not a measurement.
{"formula": "C14H26N2O12Zn", "space_group": "P-1", "property": "relaxed structure and formation energy", "method": {"name": "r²SCAN+rVV10", "program": "dft", "known_error": "On molecular and organic crystals with hydrogen in our tests, none with a Hubbard U, it put 14 formation energies 0.1 eV per atom below their measured enthalpies, and made volumes 5% too small, on average. Its competing phases and elements may have used one too. Put on one zero, their energies agreed within 0.13 meV per atom in nine of ten, but about one magnetic run in fifty ended in another state."}, "notes": ["The hull is built from a list of measured and predicted phases of these elements, in the same method. Most of those were relaxed by a learned potential and then loosely by DFT, which in a few left the potential's cell as it was.", "The formation energy leaves out zero-point energy, which matters with so much hydrogen.", "An organic compound can lie far above the hull and still keep, since its bonds change only over high barriers.", "The groups are judged by their atoms' distances, and leave out bonds to metals.", "A label such as H1 counts that element's sites, in the structure's order.", "The formation energy is relative to N₂ molecules, H₂ molecules, hcp Zn, graphite and O₂ molecules.", "Our list of phases has no other structure of this formula, so none was compared.", "The gap in r²SCAN+rVV10 is typically 20 to 30% too narrow, by our tests."], "values": {"formation_energy_eV_per_atom": -0.629, "energy_above_hull_meV_per_atom": 115, "cohesive_energy_eV_per_atom": 4.52, "band_gap_eV": 2.87, "gap_is_direct": false, "least_direct_gap_eV": 2.89, "density_g_per_cm3": 1.68, "volume_Å3_per_atom": 8.6, "magnetic_order": "none", "covalent_groups_of_non_metals_per_formula_unit": {"C10H8N2": 1, "H2O": 8, "C4H2O4": 1}, "dimensions_of_bonding": 1, "is_polar": false, "nearest_neighbours_Å": {"H–O": 0.98, "H–C": 1.08, "C–O": 1.26, "C–C": 1.33, "N–C": 1.34, "Zn–O": 2.08}, "neighbours": {"N": "2 C at 1.34 Å (118° apart) and 1 Zn at 2.11 Å", "H1, H2, H3, H4 and H11": "1 C at 1.08 to 1.09 Å", "H5, H10, H12 and H13": "1 O at 0.98 to 0.99 Å, facing 1 O at 1.75 to 1.81 Å (O–H···O 163 to 175°)", "H6, H7, H8 and H9": "1 O at 0.99 to 1.00 Å, facing 1 O at 1.62 to 1.71 Å (O–H···O 174 to 178°)", "Zn": "4 O (2 at 2.08 and 2 at 2.16 Å) and 2 N at 2.11 Å [ZnO₄N₂ octahedron]", "C1": "3 C (2 at 1.40 and 1 at 1.48 Å)", "C2 and C5": "1 H at 1.08 to 1.09 Å, 1 N at 1.34 Å and 1 C at 1.38 Å (N–C–C 123°)", "C3, C4 and C7": "1 H at 1.08 Å and 2 C at 1.33 to 1.48 Å (C–C–C 120 to 123°)", "C6": "2 O at 1.26 and 1.27 Å (125° apart) and 1 C at 1.48 Å", "O1 and O2": "2 H at 0.98 to 1.00 Å (106 to 107° apart) and 1 Zn at 2.08 to 2.16 Å", "O3 and O4": "1 C at 1.26 to 1.27 Å", "O5 and O6": "2 H at 0.98 to 0.99 Å (104 to 108° apart)"}, "lowest_mixture_of_other_formulas": [{"formula": "H2O", "space_group": "R-3", "share_of_atoms": 0.436, "formation_energy_eV_per_atom": -1.067, "structure_is_from": "the Materials Project"}, {"formula": "C", "share_of_atoms": 0.245}, {"formula": "(NH4)2CO3·H2O", "space_group": "Pnma", "share_of_atoms": 0.154, "formation_energy_eV_per_atom": -0.855, "structure_is_from": "OQMD"}, {"formula": "NH3·H2O", "space_group": "Pbca", "share_of_atoms": 0.127, "formation_energy_eV_per_atom": -0.675}, {"formula": "ZnO", "space_group": "P6_3mc", "share_of_atoms": 0.036, "formation_energy_eV_per_atom": -1.665, "structure_is_from": "the Materials Project"}], "energy_above_that_mixture_meV_per_atom": 115}, "structure": {"cell": {"a": 6.74, "b": 7.759, "c": 9.667, "alpha": 79.62, "beta": 86.19, "gamma": 71.97}, "sites": [["N", "2i", 0.0388, 0.8066, 0.188], ["H", "2i", 0.0759, -0.0158, 0.6957], ["H", "2i", 0.1064, 0.1851, 0.4752], ["H", "2i", 0.1223, 0.357, 0.299], ["H", "2i", 0.145, 0.5798, 0.0892], ["H", "2i", 0.2412, 0.0893, 0.1724], ["H", "2i", 0.2418, 0.1961, 0.0182], ["H", "2i", 0.3093, 0.7663, 0.8671], ["H", "2i", 0.3996, 0.8166, 0.997], ["H", "2i", 0.3815, 0.3817, 0.8395], ["H", "2i", 0.4022, 0.9058, 0.4069], ["H", "2i", 0.4176, 0.3694, 0.6092], ["H", "2i", 0.4463, 0.1739, 0.8128], ["H", "2i", 0.5016, 0.0537, 0.3318], ["Zn", "1a", 0, 0, 0], ["C", "2i", 0.0081, 0.5638, 0.4348], ["C", "2i", 0.0293, 0.1317, 0.6916], ["C", "2i", 0.047, 0.2465, 0.5676], ["C", "2i", 0.0787, 0.5009, 0.3082], ["C", "2i", 0.0923, 0.6254, 0.1888], ["C", "2i", 0.3972, 0.6462, 0.6458], ["C", "2i", 0.4527, 0.4946, 0.5625], ["O", "2i", 0.1497, 0.1591, 0.0936], ["O", "2i", 0.2923, 0.8652, 0.9237], ["O", "2i", 0.3512, 0.6036, 0.774], ["O", "2i", 0.4005, 0.8045, 0.5879], ["O", "2i", 0.4038, 0.2521, 0.8855], ["O", "2i", 0.4225, 0.9728, 0.3131]], "relaxed_in": "r²SCAN+rVV10", "before_relaxation": {"source": "a measured one from the Crystallography Open Database", "space_group": "P-1", "cell": {"a": 7.051, "b": 7.807, "c": 9.752, "alpha": 79.37, "beta": 86.45, "gamma": 72.7}, "sites": [["N", "2i", 0.0219, 0.8105, 0.1896], ["H", "2i", 0.0825, 0.0089, 0.6892], ["H", "2i", 0.0983, 0.2016, 0.4875], ["H", "2i", 0.1117, 0.3834, 0.3059], ["H", "2i", 0.1264, 0.5871, 0.111], ["H", "2i", 0.2272, 0.0834, 0.1515], ["H", "2i", 0.231, 0.1849, 0.033], ["H", "2i", 0.2549, 0.782, 0.8844], ["H", "2i", 0.3624, 0.8151, 0.9854], ["H", "2i", 0.3818, 0.3587, 0.848], ["H", "2i", 0.4073, 0.9175, 0.3926], ["H", "2i", 0.4494, 0.3826, 0.6048], ["H", "2i", 0.4586, 0.1774, 0.8339], ["H", "2i", 0.4942, 0.0375, 0.334], ["Zn", "1a", 0, 0, 0], ["C", "2i", 0.005, 0.5643, 0.4353], ["C", "2i", 0.0424, 0.1334, 0.6901], ["C", "2i", 0.0527, 0.2485, 0.5684], ["C", "2i", 0.0716, 0.5071, 0.31], ["C", "2i", 0.0791, 0.6304, 0.193], ["C", "2i", 0.4014, 0.6444, 0.6435], ["C", "2i", 0.4639, 0.4948, 0.5621], ["O", "2i", 0.1564, 0.1487, 0.0913], ["O", "2i", 0.2712, 0.8469, 0.9329], ["O", "2i", 0.3555, 0.6021, 0.7688], ["O", "2i", 0.3981, 0.8014, 0.5864], ["O", "2i", 0.4119, 0.2504, 0.8913], ["O", "2i", 0.4184, 0.9797, 0.3127]]}}, "measured": ["The calculation began from the structure of COD 8106819 (Yang et al., Zeitschrift für Kristallographie - New Crystal Structures, 2016, doi:10.1515/ncrs-2015-0076)."], "notes_on_the_results": {"notes": ["DFT reaches this structure both by itself and after a learned potential has taken the relaxation's first steps. No distortion of lower symmetry was looked for, except any that an order of spins or orbitals brings, so the crystal may be unstable against one.", "Its volume ends 6% smaller than in the measured structure from which it began. The calculation leaves out thermal and zero-point expansion.", "The strongest bonds, judged by their lengths, form chains and separate C₄H₂O₄ and H₂O groups, and the shortest contact between those is H–O at 1.62 Å. Between atoms other than H it is O–O at 2.62 Å.", "No moments survive from a start with parallel spins.", "The band gap is indirect, from the zone-boundary point k = (0.5, 0, 0.5) to the zone-boundary point k = (0.5, 0.5, 0.5). The least direct gap lies at the zone-boundary point k = (0.5, 0, 0.5). Here k is in the reciprocal axes of the conventional cell."]}, "run_times": {"relaxation_and_ground_state": ["The learned potential PET-MAD, first guess at the structure, which DFT may not use (55 atoms): 18 s on 4 vCPUs (Intel Xeon).", "r²SCAN+rVV10 single point, 2 runs (55 atoms, 18 k-points, spin-polarised): 11 to 14 s each on 16 vCPUs (AMD EPYC).", "r²SCAN+rVV10 relaxation, 3 runs (55 atoms): from 22 s (12 k-points, 10 steps) to 32 s (18 k-points, 11 steps) on 16 vCPUs (AMD EPYC), summing to 76 s.", "r²SCAN+rVV10 single point with band energies, 2 runs (55 atoms, 24 k-points): 16 s (bands at 59 k-points) and 24 s (bands at 107 k-points) on 16 vCPUs (AMD EPYC).", "Together these used 39 vCPU-minutes."]}}